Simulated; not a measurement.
{"formula": "Cu2HfTe3", "space_group": "C2/m", "property": "point defect", "of": {"defect": "Gd on Cu's site", "site": ["Cu", "4i", 0.2859, 0, 0.5752]}, "method": {"name": "HSE06 supercell at one k-point, with the atoms held where r²SCAN left them after a search in PBEsol, and corrected for its size, with the 4f electrons of Gd held in the core, as many as Gd³⁺ has", "program": "VASP 6.6.1, with our DFT code for the band gap and the permittivities, and pydefect 0.10.1 for the correction", "known_error": "This sort of defect wasn't checked systematically, but donors' levels deeper than 0.1 eV were 0.3 eV from measured ones on average, and anion vacancies' 0.5 eV; any level at which the 4f shell of Gd gains or loses an electron is missing, and so is any charge that needs one."}, "notes": ["The 4f electrons of Gd are held in the core, so any band edge, level or trapping that they would bring is left out.", "A shallow level's depth isn't the hybrid's own, since the model takes its mass and permittivity from the study in r²SCAN.", "The remaining notes are on the crystal's structure and ground state.", "The ground state's two gaps alone don't show whether spin–orbit coupling has inverted the bands.", "r²SCAN puts Cu's and Ag's filled d levels too high, so such a compound's gap is typically 0.6 to 1.1 eV too narrow, and can close."], "caution": "Some of these results are doubtful; see the notes after them.", "values": {"host_band_gap_eV": 0.55, "stable_charges": [2, 1, 0], "transition_levels": [{"charges": "+2/+1", "above_valence_band_eV": 0.32, "below_conduction_band_eV": 0.23, "kind": "shallow donor"}, {"charges": "+1/0", "above_valence_band_eV": 0.49, "below_conduction_band_eV": 0.06, "kind": "shallow donor"}]}, "structure": {"cell": {"a": 20.421, "b": 4.079, "c": 7.314, "beta": 98.89}, "sites": [["Cu", "4i", 0.0487, 0, 0.1492], ["Cu", "4i", 0.2859, 0, 0.5752], ["Hf", "4i", 0.3535, 0, 0.9469], ["Te", "4i", 0.0807, 0, 0.8226], ["Te", "4i", 0.2496, 0, 0.2176], ["Te", "4i", 0.4152, 0, 0.6389]], "relaxed_in": "r²SCAN", "starting_structure": "a measured one from the Crystallography Open Database"}, "ground_state": {"method": "r²SCAN", "program": "our DFT code", "energy_above_hull_meV_per_atom": 0, "magnetic_order": "none"}, "notes_on_the_results": {"notes": ["Charges from +2 to −2 were calculated, in a supercell of 48 atoms whose images lie 11.0 Å apart. There, at one mean-value k-point, away from Γ, VASP relaxed 20 defect structures with PBEsol, and then, with r²SCAN, the best at each charge that the defect held. A relaxation stops, often at its first step in the second functional, once it is predicted to gain under 4 meV more in the first or 8 meV in the second, and that gain is counted. One that runs out of steps may have up to 50 meV left. The size correction (after Kumagai and Oba) uses a static permittivity of 11 to 22 by axis, from our DFT code's perturbation theory with r²SCAN. That functional gives this crystal a direct gap of only 0.42 eV, so the permittivity is a rough one, from a coarse k-mesh that avoids the points of high symmetry. Of two sites it is on the one that is lowest at a charge of +2, by 0.62 eV in PBEsol. Its other charges were started only there, and on another site its levels may differ.", "VASP then ran HSE06 on two of the defect's structures and on the perfect cell, with the atoms held. Those are the states that were stable in r²SCAN or might become so, and the hybrid hasn't tested any other charge. The valence-band top is the perfect cell's highest level, moved by r²SCAN's step from its k-point to the true top, and the gap of 0.5 eV is HSE06's by our DFT code. These values leave out spin–orbit coupling, which narrows the ground state's gap by 0.10 eV.", "As the Fermi level rises through the gap, the defect's charge goes from +2 to +1, then 0. (+2/+1) is shallow: no deeper state of its electron was found, and a hydrogen-like model with a calculated band mass of 0.93 free-electron masses binds it by roughly 0.23 eV. (+1/0) is shallow: no deeper state of its electron was found, and a hydrogen-like model with a calculated band mass of 0.93 free-electron masses binds it by roughly 0.057 eV. No negative state was found to be stable in the gap.", "Counting from the valence-band top, the study from r²SCAN's energies, in the same gap, has (+2/+1) shallow, about 0.23 eV from the conduction-band bottom by a hydrogen-like model; (+1/0) shallow, about 0.057 eV from the conduction-band bottom by a hydrogen-like model.", "At a charge of +2, it has 6 Te at 2.86 to 3.32 Å and 3 Cu at 2.90 to 3.27 Å, where Cu had 4 Te at 2.61 to 2.71 Å, 2 Cu at 2.65 Å and 1 Hf at 2.85 Å (of which 1 Cu is now 4.73 Å away, 1 Hf is now 4.01 Å away and 1 Te is now 5.00 Å away), and lies 2.4 Å off the site.", "At a charge of +2 it has moved so far that it is really an interstitial beside a vacancy. Only the nearest neighbours are listed, so longer bonds may be left out."]}, "run_times": {"this_property": ["Our DFT code, r²SCAN single point (12 atoms, 36 k-points): 8 s on 4 vCPUs (AMD EPYC 9R45).", "Our DFT code, HSE06 single point with band energies, 3 runs (12 atoms, 64 k-points): from 3.5 min (bands at 3 k-points) to 6.2 min (bands at 10 k-points) on 16 vCPUs (AMD EPYC), summing to 15 min.", "Our DFT code, HSE06 single point (12 atoms, 64 k-points): 3.0 min on 16 vCPUs (AMD EPYC).", "Our DFT code, r²SCAN single point with band energies (12 atoms, 80 k-points, bands at 4 k-points): 13 s on 4 vCPUs (Intel Xeon 6975P-C).", "Our DFT code, r²SCAN DFPT permittivity and Born charges with their ground state (12 atoms, 36 k-points): 3.2 min on 16 vCPUs (AMD EPYC).", "Our DFT code, r²SCAN DFPT Γ-point phonons with their ground state (12 atoms, 36 k-points): 29 min on 16 vCPUs (Intel Xeon).", "pydefect, finite-size charge corrections, 18 runs: 2 to 3 s each on 4 vCPUs (AMD EPYC), summing to 40 s.", "Its runs, timed or not, include those on the perfect crystal, and the semilocal search for the defect's structures."]}}